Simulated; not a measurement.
{"formula": "Ca2Zn3Al", "space_group": "P6_3/mmc", "property": "relaxed structure and formation energy", "method": {"name": "r²SCAN", "program": "dft", "known_error": "On alloys and other crystals with few anions or none in our tests, it missed measured formation enthalpies by 0.05 eV per atom and volumes by 1.5% on average. Its competing phases and elements may have used any of our builds. Put on one zero, their energies agreed within 0.13 meV per atom in nine of ten, but about one magnetic run in fifty ended in another state."}, "notes": ["A learned potential took the relaxation's first steps, and DFT finished it. No distortion of lower symmetry was looked for, except any that an order of spins or orbitals brings, so the crystal may be unstable against one.", "The hull is built from a list of measured and predicted phases of these elements, in the same method. Most of those were relaxed by a learned potential and then loosely by DFT, which in a few left the potential's cell as it was.", "The states at the Fermi level are averaged over about 0.1 eV.", "The formation energy is relative to fcc Ca, hcp Zn and fcc Al."], "structure": {"cell": {"a": 5.62, "c": 8.72}, "sites": [["Ca", "4f", "1/3", "2/3", 0.0573], ["Zn", "6h", 0.8313, 0.6626, 0.25], ["Al", "2a", 0, 0, 0]], "relaxed_in": "r²SCAN", "before_relaxation": {"source": "a guess, made by putting other elements into another crystal's structure, and relaxing or resizing it with learned potentials", "space_group": "P6_3/mmc", "cell": {"a": 5.621, "c": 8.736}, "sites": [["Ca", "4f", "1/3", "2/3", 0.055], ["Zn", "6h", 0.8325, 0.665, 0.25], ["Al", "2a", 0, 0, 0]]}}, "values": {"formation_energy_eV_per_atom": -0.331, "energy_above_hull_meV_per_atom": 0, "cohesive_energy_eV_per_atom": 2.36, "band_gap_eV": 0.0, "states_at_fermi_level_per_eV_per_atom": 0.32, "unenhanced_sommerfeld_coefficient_mJ_per_K2_per_mol_of_atoms": 0.74, "density_g_per_cm3": 4.22, "volume_Å3_per_atom": 19.88, "magnetic_order": "none", "dimensions_of_bonding": 3, "is_polar": false, "nearest_neighbours_Å": {"Zn–Al": 2.73, "Ca–Zn": 3.12}, "neighbours": {"Ca": "9 Zn (3 at 3.12 and 6 at 3.27 Å), 3 Al at 3.28 Å and 4 Ca (1 at 3.36 and 3 at 3.40 Å)", "Zn": "2 Al at 2.73 Å, 4 Zn (2 at 2.78 and 2 at 2.84 Å) and 6 Ca (2 at 3.12 and 4 at 3.27 Å) [icosahedron]", "Al": "6 Zn at 2.73 Å and 6 Ca at 3.28 Å [icosahedron]"}, "lowest_mixture_of_other_formulas": [{"formula": "CaZn2", "space_group": "Imma", "share_of_atoms": 0.5, "formation_energy_eV_per_atom": -0.318, "structure_is_from": "the Materials Project"}, {"formula": "CaZnAl", "space_group": "Imm2", "share_of_atoms": 0.5, "formation_energy_eV_per_atom": -0.342, "structure_is_by_analogy": true}], "energy_above_that_mixture_meV_per_atom": -1}, "notes_on_the_results": {"notes": ["Another structure of this formula, one built by analogy with a form of Ca₂Zn₃Ga, in space group Cm, lies 2 meV per atom above the crystal, which counts as a tie, and its volume is about 6% larger.", "The relaxed crystal is itself among the listed phases, one built by analogy with a form of Ca₂Ag₃Al.", "No lower state came from starting with parallel spins."]}, "run_times": {"relaxation_and_ground_state": ["The learned potential PET-MAD, first guess at the structure, which DFT may not use (12 atoms): 16 s on 4 vCPUs (AMD EPYC).", "r²SCAN single point, 5 runs (12 atoms): from 8 s (196 k-points, light settings) to 22 s (48 k-points, spin-polarised) on 4 vCPUs (Intel Xeon), summing to 78 s.", "r²SCAN relaxation, 2 runs (12 atoms): 10 s (245 k-points, 5 steps) and 17 s (486 k-points, 4 steps) on 16 vCPUs (Intel Xeon).", "r²SCAN single point with band energies (12 atoms, 245 k-points, bands at 95 k-points): 8 s on 16 vCPUs (AMD EPYC).", "Together these used 16 vCPU-minutes."]}}